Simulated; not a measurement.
{"formula": "Er2Os3Ga10", "space_group": "P4/mbm", "property": "optical response and colour of a metal", "method": {"name": "r²SCAN", "program": "our DFT code", "known_error": "In our tests on 21 metals, its reflectance near 633 nm missed the measured one by 4 percentage points in the median, but by 19 to 28 in copper, TiN and AuAl₂, and in an earlier test by 38 in VN."}, "notes": ["The spectrum is that of independent particles, without local fields or spin–orbit coupling. The free electrons' damping isn't calculated, but taken as 0.1 eV. The transitions between bands are smeared by 0.1 eV, and their lifetimes, which would smooth peaks and dips, are left out.", "A reflectance is a flat surface's at normal incidence, and the colour is that of its mirror reflection in daylight. They and ε are means over polarisations. The film is free-standing and has that mean ε, and the sunlight is AM1.5G. The sphere is far smaller than the wavelength, and a value for a range is a mean over photon energy. The dip is the lowest clear local minimum from 390 to 750 nm, and its place is only rough.", "The 4f electrons of Er are held in the core, so every transition from or to them is missing.", "The lowest plasmon is taken as the first energy at which ε₁ rises through zero with an ε₂ under 2, or under 5 if that zero is sharp. The strongest peak of energy loss can lie far higher. Over 8 eV ε₁ often grazes zero, so the plasmon can be many eV wide, and another zero could have counted. Its energy hasn't been tested against measurement.", "The remaining notes are on the crystal's structure and ground state.", "Er is calculated as trivalent, with its 4f electrons held in the core, so their moment and levels are left out. Its PAW file is pslibrary's, regenerated with an added f projector that was set by agreement with VASP.", "The ground state's values with spin–orbit coupling are our DFT code's without it, plus the changes that VASP finds in r²SCAN, since our DFT code can't add it with our PAW files that hold 4f electrons in the core."], "structure": {"cell": {"a": 8.806, "c": 6.355}, "sites": [["Er", "4g", 0.1829, 0.6829, 0], ["Os", "2a", 0, 0, 0], ["Os", "4h", 0.1787, 0.6787, 0.5], ["Ga", "4f", 0, 0.5, 0.2844], ["Ga", "16l", 0.061, 0.2069, 0.2935]], "relaxed_in": "r²SCAN", "starting_structure": "a calculated one from the Materials Project"}, "values": {"unscreened_plasma_energy_of_free_electrons_eV": 1.44, "polarisation_of_plasmon_and_onset": "none, as they are those of the mean ε", "lowest_plasmon_eV": 16.95, "interband_onset_eV": null, "reflectance_percent": {"450 nm": 46, "550 nm": 46, "633 nm": 45, "650 nm": 45}, "permittivity_at_633_nm": {"ε1": 14, "ε2": 16}, "dip_in_reflectance": {"wavelength_nm": 660, "reflectance_percent": 45}, "interband_ε2": {"0.5 eV": 45, "0.75 eV": 20, "1 eV": 19, "1.25 eV": 22, "1.5 eV": 17, "2 eV": 16, "3 eV": 19, "5 eV": 14}, "colour_CIELAB": {"L*": 74, "a*": 0, "b*": 0, "C*": 1}, "sunlight_absorbed_by_an_opaque_piece_percent": 52, "daylight_through_a_10_nm_film_percent": 24, "width_of_hyperbolic_range_eV": 0.0, "absorption_of_a_small_sphere_in_water_um2_per_um3": {"400 to 700 nm": 8.6, "700 to 1350 nm": 4.0}, "mean_interband_ε2_from_800_to_2500_nm": 22}, "ground_state": {"method": "r²SCAN", "program": "our DFT code", "energy_above_hull_meV_per_atom": 0, "magnetic_order_without_4f_moments": "none"}, "notes_on_the_results": {"notes": ["The mean ε₁ first rises through zero at 0.16 eV, but with an ε₂ of 64 that is too damped to count as a plasmon. The lowest zero that is sharp, or has little loss, is the plasmon at 16.95 eV.", "Up to 8 eV, the mean ε₂ of the transitions between bands has a local peak of 46 at 0.5 eV. It is already over 1 at 0.3 eV, the lowest energy that is looked at, so no onset is given. A clear window, in which it stays under 1 just above the plasmon, is looked for only where the plasmon lies under 5 eV.", "At 633 nm, depending on the polarisation, it reflects 47% across c and 41% along c, a contrast of 6 points.", "The absorption of a small sphere of it in water has no strong, clear peak between 0.5 and 5 eV, but rises to 36 μm² per μm³ by 5 eV. The sphere's plasmon needs ε₁ near −3.5 and a small ε₂.", "From 4.66 eV to 5.26 eV, ε₁ is negative for one polarisation and positive for another. But to count as hyperbolic it has to be larger in size than ε₂ in both, and no such range is 0.05 eV wide. Within that stretch it comes nearest at 5.12 eV, where ε is −1.3 + 15i across c and 0.86 + 12i along c."]}, "run_times": {"this_property": ["Our DFT code, r²SCAN single point with independent-particle optics (30 atoms, 175 k-points, 398 bands, k·p interpolation between the k-points): 2.1 min on 16 vCPUs (AMD EPYC)."]}}